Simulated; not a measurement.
{"formula": "Mg2ScUN4", "space_group": "P2/m", "property": "refractive index and optical absorption", "method": {"name": "r²SCAN by independent particles, moved to HSE06's gap, without excitons, local fields, phonons or spin–orbit coupling", "program": "dft", "known_error": "We have no test on magnets, and in our tests on 54 other crystals with direct gaps over 1.2 eV, it missed the refractive index measured below the gap by 3% on average."}, "notes": ["Spin–orbit coupling, which is left out, splits a partly filled f shell, and may change the gap and this spectrum markedly.", "The onsets share the error of HSE06's gap. We have no test on such magnets, and in our tests on four magnetic dioxides of actinides HSE06 missed the measured gap by 0.3 eV on average.", "The remaining notes are on the crystal's structure and ground state.", "A partly filled 5f shell has several states in r²SCAN, and a calculation can end in one that is up to 0.1 eV per atom above the lowest, with another gap and another ranking of the magnetic orders. In our tests against measurement, r²SCAN bound U₂N₃ too strongly, by 0.12 to 0.15 eV per atom, though it had UN's formation energy right.", "The ground state's moments on uranium are the spins alone, without the orbital moments that spin–orbit coupling brings. The real moments on uranium, and their order, may be quite different, or they may vanish.", "r²SCAN puts the filled 5f levels of uranium too high and the empty ones too low, so the real gap may be much wider than r²SCAN's.", "With spin–orbit coupling a gap in r²SCAN is usually too narrow, so it needn't be nearer the real one than the gap without.", "r²SCAN can choose the wrong magnetic order, or give one to a crystal that really has none."], "caution": "Some of these results are doubtful; see the notes after them.", "structure": {"cell": {"a": 5.447, "b": 3.325, "c": 5.613, "beta": 108.64}, "sites": [["Mg", "1a", 0, 0, 0], ["Mg", "1f", 0, 0.5, 0.5], ["Sc", "1e", 0.5, 0.5, 0], ["U", "1g", 0.5, 0, 0.5], ["N", "2m", 0.2663, 0, 0.7495], ["N", "2n", 0.2562, 0.5, 0.2511]], "relaxed_in": "r²SCAN", "starting_structure": "a calculated one from the Alexandria database"}, "values": {"refractive_index_at_long_wavelengths": 2.51, "electronic_permittivity": 6.3, "refractive_index_at_589_nm": 2.64, "refractive_index_at_589_nm_by_polarisation": {"nearly perpendicular to the bc plane": 2.45, "along b": 2.69, "at 10° from c": 2.77}, "birefringence_at_long_wavelengths": 0.268, "birefringence_at_589_nm": 0.322, "abbe_number": null, "onset_of_direct_absorption_at_1_per_μm_eV": 2.81, "onset_above_band_gap_eV": 0.16, "onset_of_direct_absorption_at_10_per_μm_eV": 3.15, "direct_absorption_at_589_nm_per_μm": 0, "efficiency_of_an_ideal_solar_cell_0.5_μm_thick_by_direct_absorption_percent": 6.7}, "ground_state": {"method": "r²SCAN", "program": "dft", "energy_above_hull_meV_per_atom": 31, "magnetic_order": "antiferromagnetic"}, "notes_on_the_results": {"notes": ["Every transition is moved up by 1.57 eV, which makes the least direct gap 2.68 eV, as in HSE06. The band gap in HSE06 is 2.65 eV, and without phonons nothing is absorbed between the two.", "The transition across r²SCAN's least direct gap is forbidden or nearly so: its Kane energy 2|p|²/m is under 0.01 eV. No transition at that point up to 3.0 eV higher has a mean Kane energy of 1 eV.", "Some polarisation reaches 1 per μm at 2.80 eV, and at 2.99 eV all of them do, a spread of 0.19 eV. The first polarisation lies at 9° from c and the last along b, 90° apart.", "Up to 10 eV, the mean ε₂, smoothed by 0.1 eV, has peaks of 1.4 at 3.1 eV and 8.3 at 6.5 eV.", "The mean index rises by 0.1267 from 656 to 486 nm, for an Abbe number of 12.9, which doesn't count, since the crystal absorbs at or near those wavelengths.", "Sunlight (AM1.5G) offers 4.5 mA/cm² above the band gap of 2.65 eV, of which a film 500 nm thick on a mirror, with no reflection at its front, absorbs 3.1. With only the radiative loss of a perfect absorber with that gap, a film's efficiency would be 6.7%. That is as uncertain as the absorption near the edge.", "The shift exceeds the gap that it corrects, so the strength of the absorption near the edge is uncertain. Where that absorption is strong, the index is uncertain too, even at long wavelengths. In a magnet one shift for all transitions is crude, and those within an ion's own shell, which colour many such crystals, are missing. With uranium, spin–orbit coupling could lower the edge by anything from almost nothing to about 1.2 eV, and no value from this spectrum is corrected for that. If p, d or f levels of uranium form a band edge, spin–orbit coupling mixes them, which can brighten a weak or forbidden transition, though not one that parity forbids, and can shrink the spread between polarisations. r²SCAN misplaces the f levels of uranium, so the transitions from or to them are unreliable."]}, "run_times": {"this_property": ["HSE06 single point with band energies, 2 runs (16 atoms, 40 k-points, bands at 8 k-points, spin-polarised): 4.2 to 5.4 min each on 16 vCPUs (Intel Xeon).", "PBEsol+U single point, 2 runs (16 atoms, 20 k-points, spin-polarised): 20 to 26 s each on 4 vCPUs (Intel Xeon).", "PBEsol+U search for the lowest filling of the orbitals (16 atoms, 20 k-points, spin-polarised, light settings): 43 s on 4 vCPUs (Intel Xeon).", "r²SCAN single point with independent-particle optics, 2 runs (16 atoms, 192 k-points, spin-polarised): 63 s (1 k-point for the optics, 55 empty bands) and 9.8 min (78 empty bands, k·p interpolation between the k-points) on 16 vCPUs (Intel Xeon).", "Together these used 5.5 vCPU-hours."]}}